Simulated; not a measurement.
{"formula": "Au2PuBr6", "space_group": "C2/c", "property": "relaxed structure and formation energy", "method": {"name": "r²SCAN+rVV10", "program": "dft", "known_error": "On compounds of Pa to Cm in our tests, with or without rVV10, it missed over 50 measured formation enthalpies by 0.07 to 0.08 eV per atom and 147 volumes by 2.2% on average."}, "notes": ["The values with spin–orbit coupling rest on a further run, with no atom moved and the spins started along c. All the others leave it out. With Pa to Cm we haven't tested the coupling's effect on the formation energy against measurement, and it can differ much between functionals and between programs.", "The hull is built from a list of measured and predicted phases of these elements, in the same method. Most of those were relaxed by a learned potential and then loosely by DFT, which in a few left the potential's cell as it was.", "In our tests the cohesive energies of 22 transition metals missed by 0.4 eV per atom on average, and a compound carries its elements' errors in proportion.", "In our tests the cohesive energies of Th to Cm missed by up to 1 eV per atom.", "The density takes Pu's mass number as 244.", "A label such as Br1 counts that element's sites, in the structure's order.", "The formation energy is relative to fcc Au, distorted δ-Pu (not its usual form, antiferromagnetic in r²SCAN+rVV10, unlike the real metal) and solid Br₂.", "Our list of phases has no other structure of this formula, so none was compared.", "A partly filled 5f shell has several states in r²SCAN, and a calculation can end in one that is up to 0.1 eV per atom above the lowest, with another gap and another ranking of the magnetic orders.", "The moments on plutonium are the spins alone, without the orbital moment, which opposes the spin and is usually as large or larger. The real moments on plutonium, and their order, may be quite different, or they may vanish. With five 5f electrons plutonium's real moment is about 1 μB at most, and with six it is zero, so a larger spin here doesn't mean a larger real moment.", "Plutonium has no stable isotope, so this crystal is radioactive.", "Without a U, r²SCAN+rVV10 can turn an insulating oxide or halide with moments into a metal.", "r²SCAN+rVV10 can give a metal moments that are too large, or that the real one lacks, and can choose the wrong order."], "caution": "Some of these results are doubtful; see the notes after them.", "values": {"formation_energy_eV_per_atom": -0.865, "energy_above_hull_meV_per_atom": 72, "cohesive_energy_eV_per_atom": 3.11, "band_gap_eV": 0.0, "states_at_fermi_level_per_eV_per_atom": 0.54, "unenhanced_sommerfeld_coefficient_mJ_per_K2_per_mol_of_atoms": 1.26, "density_g_per_cm3": 6.55, "volume_Å3_per_atom": 31.49, "magnetic_order": "antiferromagnetic", "kind_of_order_is_decided_in_this_method": false, "net_moment_μB_per_formula_unit": 0.0, "formation_energy_with_spin_orbit_eV_per_atom": -0.858, "band_gap_with_spin_orbit_eV": 0.0, "states_at_fermi_level_with_spin_orbit_per_eV_per_atom": 0.59, "dimensions_of_bonding": 1, "is_polar": false, "nearest_neighbours_Å": {"Au–Br": 2.43, "Pu–Br": 2.66}, "neighbours": {"Au": "2 Br at 2.43 Å (173° apart) and 1 Au at 2.96 Å [1 more Br at 3.53 Å]", "Pu": "6 Br (2 at 2.66, 2 at 2.83 and 2 at 2.89 Å) [PuBr₆ octahedron, angles 82 to 98°]", "Br1": "2 Pu at 2.83 and 2.89 Å (97° apart)", "Br2": "2 Au at 2.43 Å (88° apart)", "Br3": "1 Pu at 2.66 Å"}, "lowest_mixture_of_other_formulas": [{"formula": "AuBr3", "space_group": "P2_1/c", "share_of_atoms": 0.444, "formation_energy_eV_per_atom": -0.172, "structure_is_from": "the Materials Project"}, {"formula": "PuBr3", "space_group": "C2/m", "share_of_atoms": 0.444, "formation_energy_eV_per_atom": -1.936, "structure_is_from": "the Materials Project"}, {"formula": "Au", "share_of_atoms": 0.111}], "energy_above_that_mixture_meV_per_atom": 72}, "structure": {"cell": {"a": 13.024, "b": 13.009, "c": 6.766, "beta": 98.58}, "sites": [["Au", "8f", 0.1122, 0.003, 0.3298], ["Pu", "4e", 0, 0.3983, 0.25], ["Br", "8f", 0.1218, 0.4342, 0.6266], ["Br", "8f", 0.1227, 0.1336, 0.589], ["Br", "8f", 0.1276, 0.2641, 0.1159]], "relaxed_in": "r²SCAN+rVV10", "before_relaxation": {"source": "a calculated one from the Alexandria database", "space_group": "C2/c", "cell": {"a": 14.03, "b": 14.568, "c": 7.131, "beta": 98.29}, "sites": [["Au", "8f", 0.1087, 0.001, 0.2941], ["Pu", "4e", 0, 0.4195, 0.25], ["Br", "8f", 0.1116, 0.4378, 0.6121], ["Br", "8f", 0.1167, 0.1154, 0.5486], ["Br", "8f", 0.1191, 0.294, 0.1423]]}}, "notes_on_the_results": {"notes": ["DFT reaches this structure both by itself and after a learned potential has taken the relaxation's first steps. No distortion of lower symmetry was looked for, except any that an order of spins or orbitals brings, so the crystal may be unstable against one.", "The states at the Fermi level are averaged over about 0.1 eV. Its bands overlap so little that this average may be what gives it most of them, so they and the Sommerfeld coefficient are only rough.", "The crystal's relaxation moved far from the starting structure.", "Through its 6 Br, Pu shares edges with 2 Pu. That count leaves out Au.", "The strongest bonds, judged by their lengths, form chains, and the shortest contact between those is Au–Br at 3.53 Å.", "The magnetic order is undecided, since the lowest states are too close to rank with confidence.", "Any gap is under 0.05 eV, as the valence and conduction bands touch or nearly do. They are at most 0.01 eV apart. r²SCAN puts the filled 5f levels of plutonium too high and the empty ones too low, which can close a gap."]}, "run_times": {"relaxation_and_ground_state": ["The learned potential PET-OMat, first guess at the structure, which DFT may not use (18 atoms): 9 s on 4 vCPUs (AMD EPYC).", "r²SCAN+rVV10 single point, 20 runs (spin-polarised): from 34 s (18 atoms, 54 k-points, light settings) to 17 min (36 atoms, 32 k-points, light settings) on 16 vCPUs, summing to 76 min.", "r²SCAN+rVV10 relaxation, 7 runs (spin-polarised): from 2.9 min (18 atoms, 24 k-points, 9 steps) to 40 min (36 atoms, 96 k-points, 2 steps) on 16 vCPUs, summing to 95 min.", "r²SCAN+rVV10 single point with band energies (36 atoms, 96 k-points, bands at 156 k-points, spin-polarised): 17 min on 16 vCPUs (Intel Xeon).", "r²SCAN+rVV10 single point with density of states (36 atoms, 24 k-points, 192-point k-mesh for the density of states, spin-polarised): 5.9 min on 16 vCPUs (Intel Xeon).", "r²SCAN+rVV10+SOC single point with density of states (36 atoms, 24 k-points, 192-point k-mesh for the density of states): 1.9 h on 16 vCPUs (Intel Xeon).", "Together these used 81 vCPU-hours."]}}